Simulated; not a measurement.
{"formula": "Li3Y2NpS6", "space_group": "C2/m", "property": "band gap", "method": {"name": "HSE06, without phonons or spin–orbit coupling", "program": "dft", "known_error": "We have no test on such magnets, and in our tests on four magnetic dioxides of actinides HSE06 missed the measured gap by 0.3 eV on average."}, "notes": ["Whether the gap is direct is judged in the zone of the magnetic cell, which is twice as large as the crystal's primitive cell and folds its bands.", "Spin–orbit coupling, which is left out, splits a partly filled f shell, and may change this gap markedly.", "The remaining notes are on the crystal's structure and ground state.", "A partly filled 5f shell has several states in r²SCAN, and a calculation can end in one that is up to 0.1 eV per atom above the lowest, with another gap and another ranking of the magnetic orders.", "The ground state's moments on neptunium are the spins alone, without the orbital moments that spin–orbit coupling brings. The real moments on neptunium, and their order, may be quite different, or they may vanish.", "r²SCAN puts the filled 5f levels of neptunium too high and the empty ones too low, so the real gap may be much wider than r²SCAN's.", "r²SCAN can choose the wrong magnetic order, or give one to a crystal that really has none."], "caution": "The crystal's structure or ground state is in some doubt; see the notes after the results.", "structure": {"cell": {"a": 6.846, "b": 11.867, "c": 6.575, "beta": 110.23}, "sites": [["Li", "2a", 0, 0, 0], ["Li", "4g", 0, 0.3285, 0], ["Y", "4h", 0, 0.1663, 0.5], ["Np", "2d", 0, 0.5, 0.5], ["S", "4i", 0.2434, 0, 0.7512], ["S", "8j", 0.2468, 0.17, 0.2495]], "relaxed_in": "r²SCAN", "starting_structure": "a calculated one from the Alexandria database"}, "values": {"band_gap_eV": 1.95, "gap_type": "indirect, but nearly direct", "least_direct_gap_eV": 1.97, "band_gap_with_spin_orbit_eV": null}, "ground_state": {"method": "r²SCAN", "program": "dft", "energy_above_hull_meV_per_atom": 13, "band_gap_eV": 1.07, "band_gap_with_spin_orbit_eV": 0.85, "magnetic_order": "antiferromagnetic", "kind_of_order_is_decided_in_this_method": false}, "notes_on_the_results": {"notes": ["HSE06 with spin–orbit coupling isn't set up here for magnets. The change that the coupling makes in r²SCAN would leave a gap of 1.74 eV, but what it does to this partly filled shell there needn't hold in HSE06.", "The remaining notes are on the crystal's structure and ground state.", "A run with spin–orbit coupling can settle in several states, so it was started both afresh and from the saved density of a run without the coupling. The start from the density gives the values with the coupling, since it ended 14 meV per Np atom below the fresh start, which had a gap of 0.71 eV. These starts can't rule out a still lower state. Each run that read the density was on the DFT code, and its time includes a repeat of the run that saved it.", "The magnetic order is undecided, since the states that were compared may fill their orbitals differently."]}, "run_times": {"this_property": ["HSE06 single point with band energies (24 atoms, 18 k-points, bands at 7 k-points, spin-polarised): 16 min on 16 vCPUs (Intel Xeon).", "HSE06 single point with band energies (24 atoms, 18 k-points, bands at 7 k-points, spin-polarised): 7.3 min on 32 vCPUs (Intel Xeon).", "PBEsol+U single point, 2 runs (24 atoms, 9 k-points, spin-polarised): 17 s to 2.6 min each on 4 vCPUs (Intel Xeon).", "PBEsol+U search for the lowest filling of the orbitals (24 atoms, 9 k-points, spin-polarised, light settings): 62 s on 4 vCPUs (Intel Xeon).", "Together these used 8.4 vCPU-hours."]}}